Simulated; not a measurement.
{"formula": "C5H15NO7P2", "space_group": "P-1", "property": "band gap under pressure", "method": {"name": "r²SCAN+rVV10, from cells of slightly less and more volume with the shape and atoms relaxed, at 0 K", "program": "dft", "known_error": "In our tests of r²SCAN on nine mostly stiff crystals without moments, the gap's dE/d ln V was on average 1.0 eV from the measured one and its dE/dP 7 meV per GPa, though a soft crystal's error per GPa can be many times that."}, "notes": ["Its molecules, chains or layers are only weakly bound to one another, so the modulus, and any slope per GPa, is rough.", "The remaining notes are on the crystal's structure and ground state.", "In a crystal of molecules, the gap in r²SCAN+rVV10 was typically 35 to 45% narrower than by G₀W₀ in our tests."], "caution": "Some of these results are doubtful; see the notes after them.", "structure": {"cell": {"a": 7.049, "b": 7.522, "c": 9.993, "alpha": 98.94, "beta": 98.02, "gamma": 100.46}, "sites": [["C", "2i", 0.0367, 0.3611, 0.1737], ["C", "2i", 0.0625, 0.1392, 0.3451], ["C", "2i", 0.2401, 0.1075, 0.4384], ["C", "2i", 0.3619, 0.2985, 0.2855], ["C", "2i", 0.4127, 0.1502, 0.3622], ["H", "2i", -0.0161, 0.2322, 0.3977], ["H", "2i", 0.0404, 0.9874, 0.7038], ["H", "2i", 0.0692, 0.798, 0.133], ["H", "2i", 0.1308, 0.4271, 0.1089], ["H", "2i", 0.1389, 0.1208, 0.1515], ["H", "2i", 0.186, 0.5524, 0.5565], ["H", "2i", 0.2161, 0.9664, 0.4563], ["H", "2i", 0.2465, 0.2828, 0.886], ["H", "2i", 0.2664, 0.2011, 0.5373], ["H", "2i", 0.3141, 0.048, 0.9046], ["H", "2i", 0.3777, 0.4302, 0.3533], ["H", "2i", 0.4352, 0.3157, 0.1984], ["H", "2i", 0.4226, 0.0293, 0.2892], ["H", "2i", 0.4645, 0.2972, 0.9668], ["H", "2i", 0.4476, 0.8024, 0.5683], ["P", "2i", 0.0037, 0.4481, 0.6998], ["P", "2i", 0.1916, 0.7599, 0.9426], ["O", "2i", 0.0367, 0.3004, 0.7814], ["O", "2i", 0.1259, 0.8778, 0.0654], ["O", "2i", 0.1661, 0.6035, 0.4173], ["O", "2i", 0.2018, 0.5193, 0.6522], ["O", "2i", 0.3019, 0.8995, 0.8688], ["O", "2i", 0.2977, 0.6189, 0.9861], ["O", "2i", 0.3274, 0.2259, 0.9483], ["N", "2i", 0.1446, 0.2273, 0.2319]], "relaxed_in": "r²SCAN+rVV10", "starting_structure": "a measured one from the Crystallography Open Database"}, "values": {"gap_slope_with_pressure_meV_per_GPa": null, "gap_slope_with_log_volume_eV": null, "least_direct_gap_slope_with_log_volume_eV": -3.27, "hydrostatic_bulk_modulus_GPa": 20.7}, "ground_state": {"method": "r²SCAN+rVV10", "program": "dft", "energy_above_hull_meV_per_atom": 106, "band_gap_eV": 6.59, "magnetic_order": "none"}, "notes_on_the_results": {"notes": ["With 2% less and more volume (steps of 0.02 in ln V), and the shape and atoms relaxed, the pressure changes by +0.45 and −0.38 GPa, which is a bulk modulus of 20.7 GPa. Each 1% of volume changes a by 0.55%, b by 0.29% and c by 0.19%, and the angles too.", "The r²SCAN+rVV10 gap changes by +42 meV when squeezed and by −53 meV when stretched. Those make no single slope, as the top of the valence bands moves to another k-point when stretched. The squeezed side alone gives a dE/d ln V of −2.11 eV and the stretched side −2.64, and neither counts as a result.", "The least direct gap changes by +65 meV when squeezed and by −66 meV when stretched, so its dE/d ln V is −3.27 eV and its dE/dP is 157.9 meV per GPa."]}, "run_times": {"this_property": ["r²SCAN+rVV10 relaxation in a fixed cell, 11 runs (60 atoms, 96 k-points): from 37 s (1 step) to 4.7 min (10 steps) on 16 vCPUs, summing to 23 min.", "r²SCAN+rVV10 single point with band energies, 3 runs (60 atoms, 24 k-points): from 25 s (bands at 54 k-points) to 61 s (bands at 81 k-points) on 16 vCPUs (Intel Xeon), summing to 2.2 min.", "Together these used 6.7 vCPU-hours."]}}